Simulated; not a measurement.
{"formula": "HgGeS", "space_group": "Pmmn", "property": "shifts of the vibrations at Γ with pressure", "method": {"name": "harmonic modes at Γ, from force constants by displacements in r²SCAN+rVV10, in cells with 2% less and more volume, with the shape and atoms relaxed", "program": "The DFT code, with our own scripts for the modes and their slopes", "known_error": "In our only test on a metal, Sb, the slope was nearly twice the measured one, while in 14 insulators without moments, half of 62 measured slopes, all under 10 cm⁻¹ per GPa, were met within 0.4."}, "notes": ["A Grüneisen parameter is −d ln ν/d ln V, and a slope is that times the frequency over the bulk modulus, both at zero pressure and 0 K.", "A line whose frequency is imaginary or zero is given no shift.", "Under 50 cm⁻¹ neither a Grüneisen parameter nor a slope counts as a value, since a small error in the forces can change them much.", "In our tests, two codes' Grüneisen parameters differed by up to 0.15 for lines above 170 cm⁻¹, and mostly by up to 0.4 for those from 90 to 150, and none under 90 was compared. For a line near 90 cm⁻¹ that pressure softens fast, they were −5.9 and −4.4.", "A negative frequency is an imaginary one.", "The k-points can move a metal's low modes far: in our tests a denser mesh raised one by half in one metal, and made a large imaginary one real in another.", "The values leave out spin–orbit coupling."], "caution": "Some of these results are doubtful; see the notes after them.", "structure": {"origin_choice": 2, "cell": {"a": 3.516, "b": 5.369, "c": 7.551}, "sites": [["Hg", "2a", 0.25, 0.25, 0.0412], ["Ge", "2b", 0.25, 0.75, 0.6125], ["S", "2a", 0.25, 0.25, 0.6069]], "relaxed_in": "r²SCAN+rVV10", "starting_structure": "a calculated one from the Alexandria database"}, "values": {"highest_mode_slope_cm-1_per_GPa": null, "highest_mode_gruneisen_parameter": null, "least_gruneisen_parameter_of_modes_from_50_cm-1": null, "modes": [{"frequency_cm-1": -125, "symmetry": "B2u", "allowed_in": "infrared", "gruneisen_parameter": null, "slope_cm-1_per_GPa": null, "kinetic_energy_and_motion": "S 74%, Ge 26%; stretches Ge–S"}, {"frequency_cm-1": 14, "symmetry": "B2u", "allowed_in": "infrared", "gruneisen_parameter": null, "slope_cm-1_per_GPa": null, "kinetic_energy_and_motion": "Ge 50%, Hg 34%, S 16%"}, {"frequency_cm-1": 32, "symmetry": "B2g", "allowed_in": "Raman", "gruneisen_parameter": null, "slope_cm-1_per_GPa": null, "kinetic_energy_and_motion": "Hg 98%"}, {"frequency_cm-1": 36, "symmetry": "Ag", "allowed_in": "Raman", "gruneisen_parameter": null, "slope_cm-1_per_GPa": null, "kinetic_energy_and_motion": "Hg 95%"}, {"frequency_cm-1": 38, "symmetry": "B3u", "allowed_in": "infrared", "gruneisen_parameter": null, "slope_cm-1_per_GPa": null, "kinetic_energy_and_motion": "Ge 49%, Hg 34%, S 17%"}, {"frequency_cm-1": 54, "symmetry": "B3g", "allowed_in": "Raman", "gruneisen_parameter": null, "slope_cm-1_per_GPa": null, "kinetic_energy_and_motion": "Hg 88%"}, {"frequency_cm-1": 67, "symmetry": "B3g", "allowed_in": "Raman", "gruneisen_parameter": null, "slope_cm-1_per_GPa": null, "kinetic_energy_and_motion": "Ge 86%; stretches Ge–S"}, {"frequency_cm-1": 70, "symmetry": "B1u", "allowed_in": "infrared", "gruneisen_parameter": null, "slope_cm-1_per_GPa": null, "kinetic_energy_and_motion": "Ge 45%, Hg 34%, S 21%"}, {"frequency_cm-1": 85, "symmetry": "B2g", "allowed_in": "Raman", "gruneisen_parameter": null, "slope_cm-1_per_GPa": null, "kinetic_energy_and_motion": "Ge 79%, S 19%"}, {"frequency_cm-1": 105, "symmetry": "Ag", "allowed_in": "Raman", "gruneisen_parameter": null, "slope_cm-1_per_GPa": null, "kinetic_energy_and_motion": "Ge 68%, S 27%"}, {"frequency_cm-1": 204, "symmetry": "B3u", "allowed_in": "infrared", "gruneisen_parameter": null, "slope_cm-1_per_GPa": null, "kinetic_energy_and_motion": "S 72%, Ge 28%; stretches Ge–S"}, {"frequency_cm-1": 213, "symmetry": "B3g", "allowed_in": "Raman", "gruneisen_parameter": null, "slope_cm-1_per_GPa": null, "kinetic_energy_and_motion": "S 98%; stretches Ge–S"}, {"frequency_cm-1": 215, "symmetry": "B2g", "allowed_in": "Raman", "gruneisen_parameter": null, "slope_cm-1_per_GPa": null, "kinetic_energy_and_motion": "S 80%, Ge 20%; stretches Ge–S"}, {"frequency_cm-1": 298, "symmetry": "Ag", "allowed_in": "Raman", "gruneisen_parameter": null, "slope_cm-1_per_GPa": null, "kinetic_energy_and_motion": "S 71%, Ge 29%; stretches Ge–S"}, {"frequency_cm-1": 305, "symmetry": "B1u", "allowed_in": "infrared", "gruneisen_parameter": null, "slope_cm-1_per_GPa": null, "kinetic_energy_and_motion": "S 69%, Ge 31%; stretches Ge–S"}], "bulk_modulus_GPa": 23, "percent_change_of_axes_for_1_percent_of_volume": {"a": 0.13, "b": 0.24, "c": 0.63}}, "ground_state": {"method": "r²SCAN+rVV10", "program": "dft", "energy_above_hull_meV_per_atom": 83, "magnetic_order": "none"}, "notes_on_the_results": {"notes": ["If it's really a metal, free electrons largely hide the infrared lines.", "An imaginary frequency means that in r²SCAN+rVV10 the crystal would distort along that vibration. Moving the atoms along the vibration at 125i cm⁻¹ would lower the space group to Pmn2_1.", "No shift counts as a value, since the structure is unstable as calculated.", "Its harmonic spectrum, by frozen waves, has a mode of 125i cm⁻¹ at Γ, so the crystal may distort at 0 K, and all of this is for the undistorted structure.", "The remaining notes are on the crystal's structure and ground state.", "The crystal's relaxation began in space group P2_1/m with 6 atoms in the primitive cell, and ended within 0.03 Å of the higher symmetry of space group Pmmn."]}, "run_times": {"this_property": ["r²SCAN+rVV10 relaxation in a fixed cell, 9 runs (6 atoms, 616 k-points): from 5 s (1 step) to 15 s (3 steps) on 16 vCPUs, summing to 99 s.", "r²SCAN+rVV10 finite-difference Γ-point phonons with their ground state, 3 runs (6 atoms, 616 k-points): 2.4 to 3.1 min each on 16 vCPUs (AMD EPYC), summing to 8.2 min.", "Together these used 2.6 vCPU-hours."]}}